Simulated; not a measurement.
{"formula": "Cs5NpO5", "space_group": "C2/m", "property": "magnetic ground state among collinear orders", "method": {"name": "r²SCAN+rVV10", "program": "dft", "known_error": "On compounds of Ce, Yb and the actinides in our tests, it told rightly whether a magnet has a net moment or is an antiferromagnet in 29 of 41, and gave moments to 30 of 43 that have no magnetic order."}, "notes": ["The moments are spins alone, and a site's is that within a sphere whose radius is about 0.4 of its atom's shortest bond.", "A label such as O2 counts that element's sites, in the structure's order.", "The values with spin–orbit coupling rest on a further run, with no atom moved and the spins started along c. All the others leave it out. A small change in an actinide's spin doesn't show that the coupling matters little.", "A partly filled 5f shell has several states in r²SCAN, and a calculation can end in one that is up to 0.1 eV per atom above the lowest, with another gap and another ranking of the magnetic orders.", "The moments on neptunium are the spins alone, without the orbital moment, which opposes the spin and is usually as large or larger. The real moments on neptunium, and their order, may be quite different, or they may vanish.", "The fillings of the 5f orbitals in these states weren't compared, so some of the difference between them may not be a coupling of the spins.", "r²SCAN+rVV10 can give a metal moments that are too large, or that the real one lacks, and can choose the wrong order."], "caution": "Some of these results are doubtful; see the notes after them.", "structure": {"cell": {"a": 15.037, "b": 4.469, "c": 10.031, "beta": 100.93}, "sites": [["Cs", "2a", 0, 0, 0], ["Cs", "4i", 0.3443, 0, 0.6479], ["Cs", "4i", 0.3626, 0, 0.2498], ["Np", "2c", 0, 0, 0.5], ["O", "2d", 0, 0.5, 0.5], ["O", "4i", -0.0058, 0, 0.7007], ["O", "4i", 0.1358, 0, 0.5478]], "relaxed_in": "r²SCAN+rVV10", "starting_structure": "a guess, made by putting other elements into another crystal's structure, and relaxing or resizing it with learned potentials"}, "values": {"magnetic_order": "antiferromagnetic", "kind_of_order_is_decided_in_this_method": true, "net_moment_μB_per_formula_unit": 0.0, "site_moments_μB": {"Np": [1.0, -1.0], "O2": [0.05, -0.05], "O3": [0.05, -0.05]}, "with_spin_orbit": {"sizes_of_spin_moments_μB": {"Np": 0.93}}, "without_it_on_the_same_k_points": {"sizes_of_spin_moments_μB": {"Np": 1.0}}, "list_of_orders": [{"order": "the ground state's order (spins opposed in all of the Np–Np pairs at 4.47 Å, half at 7.84 Å and none at 10.03 Å)", "energy_meV_per_magnetic_atom": -26}, {"order": "spins opposed in all of the Np–Np pairs at 4.47 Å, half at 7.84 Å and all at 10.03 Å", "energy_meV_per_magnetic_atom": -20}, {"order": "spins opposed in none of the Np–Np pairs at 4.47 Å, all at 7.84 Å and all at 10.03 Å", "energy_meV_per_magnetic_atom": -10.0}, {"order": "parallel spins", "energy_meV_per_magnetic_atom": 0}]}, "ground_state": {"method": "r²SCAN+rVV10", "program": "dft", "energy_above_hull_meV_per_atom": 8}, "notes_on_the_results": {"notes": ["By their coarse meshes of k-points, the list's energies can be several meV off.", "Spins are opposed in all of the Np–Np pairs at 4.47 Å. The spins form alternating (110) layers, 4.3 Å apart. The pairs that O bridges at over 140° are Np–O–Np at 4.47 Å (180°), all opposed.", "This is the lowest state found from seven collinear starts. The list's distances and energies, per Np, are from rougher runs with fewer k-points, on the structure relaxed from parallel spins. With the full k-points, and relaxed only where that promised a gain, this state lies 25 meV per Np below parallel spins. Relaxing this order promised next to no gain, so its structure is the one to which the parallel start relaxed. The list leaves out further states, from +25 up.", "r²SCAN puts the filled 5f levels of neptunium too high and the empty ones too low, which can close a gap. Such salts are usually insulators, so the real crystal may well have a gap."]}}